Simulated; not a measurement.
{"formula": "YMn3Pd12", "space_group": "P4/mmm", "property": "altermagnetism and spin splitting", "method": {"name": "r²SCAN", "program": "dft", "known_error": "Its classing of a given order agreed with a second analysis for all 137 antiferromagnets in our tests, so it is as sure as the calculated order and structure."}, "notes": ["The remaining notes are on the crystal's structure and ground state.", "r²SCAN can give a metal moments that are too large, or that the real one lacks, and can choose the wrong order."], "caution": "The crystal's structure or ground state is in some doubt; see the notes after the results.", "values": {"is_altermagnet": false, "largest_spin_moment_within_a_sphere_μB": 4.21}, "structure": {"cell": {"a": 3.963, "c": 15.742}, "sites": [["Y", "1a", 0, 0, 0], ["Mn", "1b", 0, 0, 0.5], ["Mn", "2g", 0, 0, 0.2576], ["Pd", "1c", 0.5, 0.5, 0], ["Pd", "1d", 0.5, 0.5, 0.5], ["Pd", "2h", 0.5, 0.5, 0.2567], ["Pd", "4i", 0, 0.5, 0.1355], ["Pd", "4i", 0, 0.5, 0.3789]], "relaxed_in": "r²SCAN", "starting_structure": "a calculated one from the Alexandria database"}, "ground_state": {"method": "r²SCAN", "program": "dft", "energy_above_hull_meV_per_atom": 16, "magnetic_order": "antiferromagnetic", "kind_of_order_is_decided_in_this_method": false}, "notes_on_the_results": {"notes": ["In the calculated order, spins are parallel out to 7.93 Å, and opposed in all of the Mn2–Mn2 pairs at 8.11 Å and in none at 8.60 Å. An element's sites are numbered as they come in the structure. The real crystal's pattern can be another.", "It isn't an altermagnet, since a translation takes one spin's atoms to the other's, which makes the two spins' bands the same at every k-point. None of the orders that were searched is one.", "The remaining notes are on the crystal's structure and ground state.", "The magnetic order is undecided, since the lowest states are too close to rank with confidence."]}}